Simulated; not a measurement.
{"formula": "Ag3BiTe4", "space_group": "Pmn2_1", "property": "orbital make-up of the electronic states", "method": {"name": "r²SCAN+rVV10, with Löwdin's projections of the states", "program": "our DFT code", "known_error": "In our tests on 61 crystals, our DFT code and VASP agreed within 0.05 eV on a centre and 1 point on a share nine times in ten, but another choice of orbitals often changes a share by 10 to 60% of itself, and typically moves a centre by 0.1 eV, or by 0.3 for an early metal's d and 0.7 for a metal's p."}, "notes": ["Our DFT code projects the states on free atoms' orbitals, made orthogonal by Löwdin's method, and our own script averages over energy, so counts and shares are approximate.", "A shell's centre is the mean energy of the middle 80% of its filled states, over all its element's atoms, and its marks are the means around their 10% and 90% points. Its count includes its share of the bonds, so a formally empty shell has one too.", "Energies are from the Fermi level, and states are counted down to −12 eV, or −17 for Bi 6s, Bi 6p, Te 5s and Te 5p. A shell may have gaps between its marks, so its centre is a mean and needn't be a level. Weight in a distant band can pull a mark far out, and the centre too.", "Densities of states are of both spins, and are converged to about 5%, except beside narrow peaks and in dips. Those at the Fermi level are averaged over about 0.1 eV, so beside a steep edge they take in its tail.", "The rest of the states lies in shells that aren't named, such as most elements' outer s, or in no orbital, as between the atoms. Most metals' empty p shells aren't projected on, so their neighbours' counts and shares take in part of that weight.", "These states are calculated without spin–orbit coupling, which would split Bi 6p and Te 5p."], "values": {"filled_shells": {"Ag 4d": {"electrons_per_atom": 9.8, "centre_eV": -4.16, "lower_mark_eV": -4.8, "upper_mark_eV": -2.5}, "Bi 6s": {"electrons_per_atom": 1.8, "centre_eV": -11.39, "lower_mark_eV": -12.9, "upper_mark_eV": -7.0}, "Bi 6p": {"electrons_per_atom": 2.7, "centre_eV": null, "lower_mark_eV": null, "upper_mark_eV": -1.6}, "Te 5s": {"electrons_per_atom": 1.8, "centre_eV": -11.1, "lower_mark_eV": -12.2, "upper_mark_eV": -7.3}, "Te 5p": {"electrons_per_atom": 4.5, "centre_eV": -2.55, "lower_mark_eV": -4.8, "upper_mark_eV": -0.5}}, "states_at_the_fermi_level_per_eV_per_atom": 0.65, "mean_states_per_eV_per_atom_in_ranges_from_the_fermi_level": {"−1.5 to 0 eV": 0.75, "−0.3 to 0 eV": 0.56, "0 to 0.3 eV": 0.69, "0 to 1.5 eV": 0.17}, "shares_at_the_fermi_level_percent": {"Te 5p": 77, "Ag 4d": 13, "Bi 6s": 5, "Bi 6p": 2, "Te 5s": 1, "the rest": 3}, "states_at_the_fermi_level_per_eV_per_atom_of_its_element": {"Ag 4d": 0.22, "Bi 6s": 0.28, "Bi 6p": 0.08, "Te 5s": 0.008, "Te 5p": 1.01}}, "structure": {"cell": {"a": 9.006, "b": 7.851, "c": 7.524}, "sites": [["Ag", "2a", 0, 0.1609, 0], ["Ag", "4b", 0.2467, 0.3288, 0.4908], ["Bi", "2a", 0, 0.8327, 0.4956], ["Te", "2a", 0, 0.1795, 0.6351], ["Te", "2a", 0, 0.8283, 0.1046], ["Te", "4b", 0.2365, 0.3457, 0.1273]], "relaxed_in": "r²SCAN+rVV10", "starting_structure": "a calculated one from the Alexandria database"}, "ground_state": {"method": "r²SCAN+rVV10", "program": "our DFT code", "energy_above_hull_meV_per_atom": 148, "magnetic_order": "none"}, "notes_on_the_results": {"notes": ["Part of Bi 6p lies far down, among the s bands, which pull its lower mark down to −9.1 eV, and can pull its centre too, which comes out at −3.74 eV, so neither is given as a value.", "Within 1.5 eV of the Fermi level the density of states, per eV and atom and averaged over about 0.1 eV, is highest (1.00) at −1.00 eV. It stays above half of that from −1.63 to +0.28 eV, which reaches beyond those 1.5 eV. Within 1.5 eV of the Fermi level it is lowest (0.000) at +1.10 eV.", "The remaining notes are on the crystal's structure and ground state.", "Another structure of this formula, one from Alexandria in space group C2/m, lies 104 meV per atom below the crystal."]}, "run_times": {"this_property": ["Our DFT code, r²SCAN+rVV10 single point with density of states (16 atoms, 100 k-points, 648-point k-mesh for the density of states): 2.4 min on 16 vCPUs (AMD EPYC)."]}}